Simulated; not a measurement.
{"formula": "NbV2Sb", "space_group": "Ama2", "property": "magnetic ground state among collinear orders", "method": {"name": "r²SCAN", "program": "dft", "known_error": "On metals of V to Ni other than oxides and halides in our tests, it told rightly whether a magnet has a net moment or is an antiferromagnet in 82 of 96, made strong magnets' net moments 14% too large on average, and gave moments to 13 of 22 that have no magnetic order. Its competing phases and elements may have used any of our builds. Put on one zero, their energies agreed within 0.13 meV per atom in nine of ten, but about one magnetic run in fifty ended in another state."}, "notes": ["The moments are spins alone, and a site's is that within a sphere whose radius is about 0.4 of its atom's shortest bond.", "A label such as V1 counts that element's sites, in the structure's order.", "The values with spin–orbit coupling rest on a further run, with no atom moved and the spins started along c. All the others leave it out.", "Plain r²SCAN's moments in the antiferromagnetic metals that we tested were about right where the measured ones are large, but 1 to 2 μB too high where those are about 2 μB or less. Plain r²SCAN also gives moments, small or large, to many metals that have no magnetic order."], "caution": "Some of these results are doubtful; see the notes after them.", "values": {"magnetic_order": "antiferromagnetic", "kind_of_order_is_decided_in_this_method": false, "net_moment_μB_per_formula_unit": 0.0, "site_moments_μB": {"V1": [0.53, -0.53]}, "with_spin_orbit": {"sizes_of_spin_moments_μB": {"V": {"from": 0.0, "to": 0.49}}}, "without_it_on_the_same_k_points": {"sizes_of_spin_moments_μB": {"V": {"from": 0.0, "to": 0.49}}}, "list_of_orders": [{"order": "the ground state's order (spins opposed in all of the V1–V1 pairs at 2.52 Å and none at 5.05 Å)", "energy_meV_per_magnetic_atom": -1.4}, {"order": "spins opposed in all of the V1–V1 pairs at 2.52 Å and all at 5.05 Å", "energy_meV_per_magnetic_atom": -0.9}, {"order": "no moments", "energy_meV_per_magnetic_atom": 0}]}, "structure": {"cell": {"a": 5.037, "b": 7.113, "c": 7.182}, "sites": [["Nb", "4b", 0.25, 0.1239, 0], ["V", "4a", 0, 0, 0.3652], ["V", "4b", 0.25, 0.3702, 0.2532], ["Sb", "4b", 0.25, 0.2369, 0.6216]], "relaxed_in": "r²SCAN", "starting_structure": "a calculated one from the Open Quantum Materials Database"}, "ground_state": {"method": "r²SCAN", "program": "dft", "energy_above_hull_meV_per_atom": 48}, "notes_on_the_results": {"notes": ["By their coarse meshes of k-points, the list's energies can be several meV off.", "The magnetic order is undecided, since the lowest states are too close to rank with confidence. The values are for one of them. Spins are opposed in all of the V1–V1 pairs at 2.52 Å. The spins form alternating (100) layers, 2.5 Å apart. DFT often gives a metal weak moments that the real one lacks, so this one's may not be real.", "This is the lowest state found from nine collinear starts. The list's distances and energies, per magnetic atom, are from rougher runs with fewer k-points, on the structure relaxed from parallel spins. With the full k-points, and relaxed only where that promised a gain, this state lies 1.7 meV per magnetic atom below the state without moments. Relaxing this order promised next to no gain, so its structure is the one to which the parallel start relaxed. The atoms that count as magnetic here are half of the V."]}}